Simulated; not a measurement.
{"formula": "Mn3Ge", "space_group": "Pm-3m", "property": "dilute substitutional solute", "of": {"solute": "Y"}, "method": {"name": "r²SCAN supercell, relaxed in a fixed cell and corrected for its strain", "program": "dft", "known_error": "In pure non-magnetic metals, plain r²SCAN missed 22 measured heats of solution by 0.13 eV on average and up to 0.5, 32 changes of volume by 0.6 Å³ and up to 3.8, with transition metals' the worst, and 18 bindings with a vacancy by 0.07 eV and up to 0.2, and all three heats at saturation were 0.3 to 0.7 eV too high; no compound was checked; no magnet was checked in this functional."}, "notes": ["One atom of Y took the place of one of Mn or Ge in an antiferromagnetic supercell of 64 atoms that repeats every 10.7 Å, and the atoms were relaxed in the fixed cell. Each of three unlike sites was calculated.", "The remaining notes are on the crystal's structure and ground state.", "A real form can lie above another if it is made at high pressure or temperature. DFT can also misrank two forms, as r²SCAN puts rutile above anatase, and hcp Co above bcc.", "A non-collinear magnetic order, of which none was calculated, may be lower.", "r²SCAN can give a metal moments that are too large, or that the real one lacks, and can choose the wrong order.", "r²SCAN's large moments on Mn made several metals' volumes over 5% too large in our tests."], "caution": "The crystal's structure or ground state is in some doubt; see the notes after the results.", "values": {"replaces": "Mn", "heat_of_solution_from_its_element_eV": 0.92, "chemical_potential_of_the_replaced_atom_for_that_heat_from_its_element_eV": -0.05, "heat_of_solution_at_saturation_eV": 2.81, "change_of_volume_Å3_per_solute_atom": 23.8, "solute_moment_μB": 0.1}, "structure": {"cell": {"a": 3.809}, "sites": [["Mn", "3c", 0, 0.5, 0.5], ["Ge", "1a", 0, 0, 0]], "relaxed_in": "r²SCAN", "starting_structure": "a calculated one from the Materials Project"}, "ground_state": {"method": "r²SCAN", "program": "dft", "energy_above_hull_meV_per_atom": 21, "magnetic_order": "antiferromagnetic"}, "notes_on_the_results": {"notes": ["Its heat of solution on Mn is 0.92 eV, counted from hcp Y (space group P6_3/mmc, ferromagnetic in r²SCAN, unlike the real metal; the moments lower that metal by about 40 meV per Y atom). By these energies the host lies above a mixture of other phases, and so can't grow in equilibrium. The conditions that those would set stand in for its growth, with a chemical potential, counted from the element at 0 K, of −0.05 eV for Mn. The heat would be 1.41 eV on Mn and 2.12 eV on Ge. At saturation the heat on Mn is 2.81 eV, with chemical potentials, counted from the elements at 0 K, of −1.89 eV for Y and −0.05 eV for Mn, in equilibrium with solid Mn₄Ge from our own calculations, solid Mn₅Ge₂ from the Materials Project and solid YMn₂Ge₂ from the Materials Project. That heat depends on how stable solid Mn₄Ge really is, for which only a predicted structure was used. The higher the heat at saturation, the less dissolves. The host lies 21 meV per atom above its competing phases of other formulas, and is taken as level with them for the chemical potentials, which is a convention: setting them by the host and some of those phases could move a heat by many times that much.", "With the Y on Mn, relaxing moves the nearest atoms: 4 Ge by 0.14 Å outwards on average; 8 Mn by 0.09 Å outwards on average. The Y ends 0.03 Å off the site, and as nearest neighbours has 8 Mn at 2.78 to 2.81 Å and 4 Ge at 2.79 to 2.86 Å. By the cell's stress and the host's bulk modulus, each atom of Y would swell the crystal by 23.8 Å³, or 172% of a mean atom's volume. For the fixed cell's strain, 0.11 eV has been taken off its energy there. For a large misfit, larger cells changed the heats by up to 0.2 eV in our three tests, and may change them by more. The Y has a moment of 0.14 μB. A real solute's may fluctuate or be screened, which this calculation can't show, and its size and heat depend on it. The cell has a net moment of 2.61 μB, along the solute's.", "On Mn the Y would change the volume by +22.7 Å³, has a moment of 0.12 μB, and has 8 Mn at 2.77 to 2.80 Å and 4 Ge at 2.86 Å. On Ge it would change the volume by +19.2 Å³, has a moment of 0.13 μB, and has 12 Mn at 2.74 to 2.86 Å.", "No site between the atoms was calculated. Each cell was relaxed again after the Y had been pushed 0.3 Å off its place, so that no symmetry could hold it. That gained no more than 0.02 eV. A lower form may still have been missed. Zero-point motion and the entropy of vibrations are left out.", "The remaining notes are on the crystal's structure and ground state.", "Another structure of this formula, one from our own calculations in space group I4/mmm, lies 15 meV per atom below the crystal.", "In its magnetic order, a distortion strains the crystal by up to 1.4% and shifts atoms by up to 0.07 Å, which is averaged out in the structure that is given."]}, "run_times": {"this_property": ["Choice of a supercell: 3 s on 16 vCPUs (AMD EPYC).", "r²SCAN single point, 6 runs (spin-polarised): from 14 s (8 atoms, 1,536 k-points) to 8.5 min (64 atoms, 192 k-points) on 16 vCPUs (AMD EPYC), summing to 21 min.", "r²SCAN relaxation in a fixed cell, 9 runs (64 atoms, 16 k-points, spin-polarised): from 90 s (5 steps) to 5.6 min (7 steps) on 16 vCPUs, summing to 30 min.", "Together these used 13 vCPU-hours.", "Its runs, timed or not, include those on the perfect crystal, but not any shared ones behind its elements' energies and its competing phases."]}}